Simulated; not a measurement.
{"fragment": "TiF", "formula": "TiF", "face": "Ti₅Si₃(0001)", "about": "Part of a network of reactions for the thermal atomic layer deposition of Ti5Si3 on itself. The slab was cut from the crystal at rev-vdW-DF2's lattice (a = 7.444, c = 5.105 Å), and is 7.7 Å thick, with its lowest 53% of atoms held and Si and Ti outermost. In rev-vdW-DF2 it had the lowest surface energy of 13 endings of 3 low-index faces that aren't polar, each in its smallest cell, at chemical potentials midway between those of the film's equilibria with its two neighbouring solids. It's a magnet in rev-vdW-DF2, with up to 0.3 μB on an atom, and the learned potentials that proposed its structures take no spin. In rev-vdW-DF2's tests of this slab with Cl, CO and an adatom, a finer k-mesh than the energies' moved an energy of adsorption by up to 0.005 eV (0.2%), and more held layers by 0.08 eV (3.8%), where the percentages are of those energies' mean size. The moments lie in the slab's held underside, and the calculated crystal has none. They vary by a few μB a cell with the method and the k-mesh, at little cost in energy. r²SCAN+rVV10 would make the clean slab a stronger magnet, and 10 meV an atom lower than without spin, but that state isn't used.", "method": "Plane-wave PAW DFT. rev-vdW-DF2 made the structures and vibrations, from starts that learned potentials proposed, and r²SCAN+rVV10, optB88-vdW and RPBE are single points on those structures. optB88-vdW is close kin to rev-vdW-DF2, so their agreement shows little, and RPBE has no dispersion, so it binds large fragments too weakly. A star marks what is adsorbed. Each fragment is alone in its cell on a clean face, where a film that grows is crowded and rough. Energies are electronic, with no zero-point energy unless they say so. The slab is Ti54Si36, with its lowest 48 atoms held, in a cell of 1.44 nm² by 25 Å, with a dipole correction. Its k-mesh is 2×2 shifted for structures and 3×3 shifted for energies, which are extrapolated from a Gaussian smearing of 0.2 eV. Each energy had a search for lower electronic states. rev-vdW-DF2's also tested for a magnet, and the other methods have spin only where it found one. Free molecules and solids were relaxed in rev-vdW-DF2 too, in cells and meshes of their own, and each method has one cutoff for them and the slab. Atoms count as bonded within 1.22 times the sum of their covalent radii plus 0.1 Å, and hollows of different stacking aren't told apart. Wavenumbers are with the slab held still, so by the reduced mass the stretch of a bond to one of its atoms is too low, by up to about half where that atom is much the lighter.", "search": "The learned potential PET-MAD relaxed 40 starts, which were made by docking it at random sites. It then tried 16 changes to the lowest. Another learned potential relaxed 48 more starts. DFT relaxed 2 of the proposed structures.", "known_errors": ["Against 9 binding energies of H, O and small molecules on Ru, Rh and Ir, derived from measurements, the mean absolute error was 0.33 eV (29% of the mean size) in rev-vdW-DF2, 0.49 (43%) in r²SCAN+rVV10, 0.33 (29%) in optB88-vdW and 0.29 (25%) in RPBE. In rev-vdW-DF2, all of them were too strong. RPBE's error is mostly that of NH₃ and two alkanes, which it binds too weakly or not at all. In rev-vdW-DF2, 7 differences between them of over 0.2 eV (0.61 on average) were 25% off, and 100% had the right sign. So rev-vdW-DF2 missed our pass mark (0.2 eV and 25%, with differences under 50% off and 85% right in sign). Trends between faces are barely tested. No measured case had a halogen, a precursor or a large ligand, or was on Mo or a compound.", "In all 26 whole reactions that were checked against tabulated enthalpies (of metal halides, carbonyls and RuO₄), all four methods put the way from the gaseous precursor to the film too far uphill, by a mean 1.6 to 1.9 eV a molecule (47% to 57% of the mean size). Their spread doesn't show this error, and how it's shared among the steps is unknown.", "A random 75 early fragments were searched again, about three times as hard and from another seed. In rev-vdW-DF2 that found a state over 0.1 eV lower (3% of a mean formation energy) in 6 of them, by at most 0.8 eV. The larger ones among them had had about 50 to 65 starts on PET-MAD, where later ones have 112."], "first_starts_that_became_something_else_on_PET-MAD": {"Ti* + F*": 1}, "formation_energy_eV": {"reaction": "Ti(solid) + HF(g) → TiF* + 0.5 H2(g)", "rev-vdW-DF2": -2.31, "r²SCAN+rVV10": -2.45, "optB88-vdW": -2.36, "RPBE": -2.01, "range": "0.44 eV, 19% of their mean size (0.14 eV without RPBE)", "signs": "agree"}, "in_rev-vdW-DF2": {"bonded": "Ti to 3 Si and 4 Ti; F to 1 Ti", "bonds_to_the_slab_Å": {"Ti1–Ti(s)": [2.52, 2.86, 3.24, 3.27], "Ti1–Si(s)": [2.61, 2.62, 2.67], "F2–Ti(s)": [2.03]}, "own_bonds_Å": {"Ti1–F2": 2.01}, "bader_charge_e": 0.34, "bader_charges_e": {"Ti1": 1.09, "F2": -0.75}, "work_function_eV": {"clean": 4.54, "with_it": 4.35}, "d_band_centre_of_the_bonded_atoms_when_clean_eV": 1.02, "moment_of_the_cell_μB": {"clean": 2.07, "with_it": 3.11}, "largest_move_of_a_slab_atom_Å": 0.29, "wavenumbers_cm-1": "149 154 158 226 266 430", "poses_and_their_eV_above_it_on_the_structures_mesh": [["Ti to 3 Si and 4 Ti; F to 1 Ti", 0.0], ["Ti to 3 Si and 4 Ti", 0.02]], "structure_Å": "Ti1 0.00 0.00 1.24; F2 1.71 0.77 1.95; Ti(s) -0.16 -0.05 -1.28; Ti(s) -2.30 1.77 -0.21; Ti(s) 2.46 0.89 0.08; Ti(s) -0.68 -2.86 -0.20; Si(s) -2.26 -0.88 0.13; Si(s) 0.16 2.25 -0.10; Si(s) 1.63 -1.55 -0.09"}, "notes_on_the_results": {"doubts": ["It has no spin in r²SCAN+rVV10, which would make the slab a stronger magnet. Its energy includes rev-vdW-DF2's change with spin less the clean slab's, of -0.07 eV."]}, "run_times": ["a search for a fragment's poses with the learned potential PET-MAD (92 atoms): 161 s on 16 vCPUs (AMD EPYC).", "relaxations with a learned potential, and not DFT (92 atoms): 6 s on one shared H100.", "rev-vdW-DF2 relaxation of a slab, 3 runs (90 to 92 atoms): 360 to 768 s each on 16 vCPUs (AMD EPYC, Intel Xeon).", "rev-vdW-DF2 single point on a slab, with a search for lower electronic states, 6 runs (90 to 92 atoms): 38 to 9,352 s each on 16 vCPUs (AMD EPYC, Intel Xeon).", "r²SCAN+rVV10 single point on a slab, with a search for lower electronic states, 2 runs (90 to 92 atoms): 334 to 452 s each on 16 vCPUs (Intel Xeon).", "optB88-vdW single point on a slab, with a search for lower electronic states, 2 runs (90 to 92 atoms): 889 to 987 s each on 16 vCPUs (AMD EPYC, Intel Xeon).", "RPBE single point on a slab, with a search for lower electronic states, 2 runs (90 to 92 atoms): 642 to 1,175 s each on 16 vCPUs (AMD EPYC, Intel Xeon).", "rev-vdW-DF2 force constants of an adsorbate by finite differences in the DFT code (92 atoms): 370 s on 16 vCPUs (AMD EPYC)."]}